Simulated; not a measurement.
{"material": "CaMg₂ on GaN(000-1)", "family": "contacts to nitride semiconductors", "design": {"semiconductor": "GaN", "face": "(000-1)", "contact": "CaMg2"}, "name": "CaMg₂ on GaN(000-1)", "semiconductor": "GaN", "semiconductor_face": "(000-1)", "contact": "CaMg2", "contact_structure": "relaxed from COD 4313238", "contact_space_group": "P6_3/mmc", "spin": "none, so any magnetic order is left out", "terminating_element": null, "segregated_element": null, "method": "Periodic cells of alternating semiconductor and contact, each with two interfaces and its own orientation of the contact, which takes the strain. The learned potential PET-MAD chose each cell's endings and arrangement. Our DFT code then relaxed all but the semiconductor's middle in r²SCAN (PAW, 480 eV). A barrier joins r²SCAN's Fermi level to the bulk's HSE06 band edges through the electrostatic potential in that middle, with spin–orbit coupling in the valence edge. It is the named face's, and the interface energy is the mean of that face's and the opposite one's. The interface energy is against the bulk semiconductor and the strained contact, whose strain energy is the learned potential's, at the chemical potentials given, which are in the middle of any range that is left free, and against the pure element for any added atoms. That with no reservoir has each cell at the potentials that favour it least, of those that the two crystals allow. A relaxation has settled once its forces are under 0.12 eV/Å and the next step promises under 0.03 eV, or once they are under 0.35 eV/Å and two steps have gained under 0.03 eV.", "check_against_measurements": {"summary": "This method failed its comparison with measurements on such contacts. Against published electron barriers of 13 contacts on GaN and AlN, it was 1.16 eV off (root mean square), though studies of n-type and p-type layers differ by more than that among themselves. Within one study, the difference between two contacts was 1.00 eV off, which is worse than the 0.42 eV of predicting none. AlGaN₂, BN, most compounds and interface energies are unchecked. That comparison came before the search was made to favour stoichiometric faces, and a rerun of most of its cases was still worse than predicting none. The calculated gaps of GaN and AlN are 3.15 and 5.61 eV, against a measured 3.43 (Liu et al., MRS Proceedings) and 6.02 (Physical Review B 82, 075208, 2010). So these values are this method's, and aren't known to be a real contact's.", "properties": {}}, "notes": ["on this polar face the barrier is rough, as the potential's slope in the semiconductor's middle is followed in a straight line to the face", "every interface is clean and at 0 K; the search lets the outer 3 to 4 Å of each crystal mix, which for a reactive metal can take up most or all of the contact, as that may be only 11 Å thick", "the search is short and can miss the lowest arrangement, and the barriers have no image lowering or band bending", "the k-mesh is shifted to leave out the zone's centre, so states at a band's very edge aren't sampled; a negative barrier means that the Fermi level lies in the band, and its size is rough", "VASP supplied the band edges' small steps from the k-mesh to the true extrema, and the spin–orbit shift", "in choosing the cells, any more or less N than a stoichiometric face has was priced at whichever end of the semiconductor's range of chemical potentials favours it least", "the search could add or remove outer atoms, so the element that meets the contact needn't be the one that usually ends this face"], "caution": "Some of these results are doubtful; see the notes after them.", "electron_barrier_eV": 0.62, "hole_barrier_eV": 2.53, "hse06_band_gap_eV": 3.15, "interface_energy_J_per_m2": 0.63, "interface_energy_with_no_reservoir_J_per_m2": 0.96, "values_are": "means over the cells", "cells_without_a_result": 0, "barrier_standard_error_eV": 0.27, "barrier_standard_error_is": "from the 0.27 eV by which such a contact's cells usually scatter", "chemical_potentials_against_the_elements_eV": {"Ga": -0.65, "N": -0.65, "Ca": -0.2, "Mg": -0.1}, "cells": [{"contact_face": "(0001)", "contact_strains_percent": [2.4, 2.4], "area_angstrom2": 35.2, "formula": "Ca10Ga33Mg12N34", "electron_barrier_eV": 0.62, "hole_barrier_eV": 2.53, "interface_energy_J_per_m2": 0.63, "rough_electron_barrier_at_the_opposite_face_eV": 1.26, "depth_of_the_deepest_atom_whose_bonding_differs_from_the_bulks_angstrom": 5.2, "k_mesh": [6, 6, 1], "largest_force_eV_per_angstrom": 0.099, "relaxation_settled": true, "thickest_mixed_layer_angstrom": 3.1, "contact_atoms": 22, "contact_atoms_over_3.6_angstrom_from_the_semiconductors": 12, "structure_from_the_learned_potential": {"lattice_angstrom": [[6.377, 0.0, 0.0], [3.188, 5.523, 0.0], [1.824, 2.154, 40.123]], "species": ["Mg", "Mg", "Mg", "Ga", "Ca", "N", "Mg", "N", "Ca", "Ca", "Ga", "N", "N", "N", "N", "Ga", "Ga", "Ga", "Ga", "Ga", "Ga", "Ga", "N", "N", "N", "N", "Ga", "Ga", "Ga", "Ga", "N", "N", "N", "N", "Ga", "Ga", "Ga", "Ga", "N", "N", "N", "N", "Ga", "Ga", "Ga", "Ga", "N", "N", "N", "N", "Ga", "Ga", "Ga", "Ga", "N", "N", "N", "N", "Ga", "Ga", "Ga", "Ga", "N", "N", "N", "N", "Ga", "Ga", "Ga", "Ga", "N", "N", "N", "N", "Ca", "Ca", "Ca", "Mg", "Mg", "Mg", "Ca", "Mg", "Ca", "Mg", "Mg", "Mg", "Ca", "Mg", "Ca"], "cartesian_positions_angstrom": [[6.189, 4.212, -15.148], [1.419, 1.482, -14.71], [4.59, 0.862, -13.413], [7.681, 3.61, -13.064], [4.331, 3.986, -12.617], [4.448, 1.708, -11.528], [2.419, 1.561, -11.127], [1.44, -0.282, -10.495], [5.377, -0.32, -10.6], [5.804, 3.072, -10.327], [1.573, 0.45, -8.718], [7.997, 2.599, -9.192], [6.372, -0.16, -7.632], [4.821, 2.696, -7.556], [6.338, 5.353, -7.601], [2.945, 3.362, -7.869], [4.75, 0.819, -7.732], [6.771, 3.362, -7.659], [0.049, -0.02, -5.536], [1.608, 2.786, -5.564], [3.128, -0.019, -5.514], [4.788, 2.763, -5.454], [4.781, 0.887, -4.978], [6.365, 3.688, -4.862], [1.587, 0.944, -4.907], [3.212, 3.689, -4.872], [4.783, 0.92, -2.917], [6.377, 3.682, -2.917], [1.594, 0.92, -2.917], [3.188, 3.682, -2.917], [0.0, 0.0, -2.277], [1.594, 2.761, -2.277], [3.188, 0.0, -2.277], [4.783, 2.761, -2.277], [0.0, 0.0, -0.32], [1.594, 2.761, -0.32], [3.188, 0.0, -0.32], [4.783, 2.761, -0.32], [4.783, 0.92, 0.32], [6.377, 3.682, 0.32], [1.594, 0.92, 0.32], [3.188, 3.682, 0.32], [4.783, 0.92, 2.277], [6.377, 3.682, 2.277], [1.594, 0.92, 2.277], [3.188, 3.682, 2.277], [0.0, 0.0, 2.917], [1.594, 2.761, 2.917], [3.188, 0.0, 2.917], [4.783, 2.761, 2.917], [0.002, 0.004, 4.863], [1.595, 2.762, 4.863], [3.188, 0.004, 4.863], [4.784, 2.764, 4.871], [4.783, 0.918, 5.508], [6.382, 3.687, 5.508], [1.594, 0.923, 5.519], [3.184, 3.687, 5.508], [4.783, 0.902, 7.449], [6.396, 3.697, 7.449], [3.169, 3.697, 7.449], [1.594, 0.925, 7.466], [4.782, 2.765, 8.028], [3.186, 0.005, 8.128], [1.594, 2.763, 8.129], [0.001, 0.005, 8.129], [4.784, 2.767, 9.904], [3.153, 0.027, 10.082], [1.596, 2.726, 10.082], [0.037, 0.027, 10.082], [4.783, 0.948, 10.79], [6.359, 3.677, 10.79], [3.208, 3.677, 10.789], [1.594, 0.926, 10.806], [7.97, 4.61, 12.313], [4.781, 2.771, 12.486], [1.596, 0.927, 13.183], [4.783, 0.906, 15.351], [3.172, 3.694, 15.352], [6.391, 3.691, 15.35], [1.592, 0.919, 17.177], [4.786, 2.763, 17.866], [7.972, 4.606, 18.474], [3.17, 1.832, 20.374], [4.785, 4.632, 20.381], [6.387, 1.837, 20.412], [7.977, 4.569, 22.17], [4.782, 2.858, 22.87], [1.577, 0.927, 23.701]]}, "structure_relaxed_in_r2scan": {"lattice_angstrom": [[6.377, 0.0, 0.0], [3.188, 5.523, 0.0], [1.756, 2.143, 40.605]], "species": ["Mg", "Mg", "Mg", "Ga", "Ca", "N", "Mg", "N", "Ca", "Ca", "Ga", "N", "N", "N", "N", "Ga", "Ga", "Ga", "Ga", "Ga", "Ga", "Ga", "N", "N", "N", "N", "Ga", "Ga", "Ga", "Ga", "N", "N", "N", "N", "Ga", "Ga", "Ga", "Ga", "N", "N", "N", "N", "Ga", "Ga", "Ga", "Ga", "N", "N", "N", "N", "Ga", "Ga", "Ga", "Ga", "N", "N", "N", "N", "Ga", "Ga", "Ga", "Ga", "N", "N", "N", "N", "Ga", "Ga", "Ga", "Ga", "N", "N", "N", "N", "Ca", "Ca", "Ca", "Mg", "Mg", "Mg", "Ca", "Mg", "Ca", "Mg", "Mg", "Mg", "Ca", "Mg", "Ca"], "cartesian_positions_angstrom": [[6.373, 4.294, -15.424], [1.515, 1.562, -15.075], [4.298, 1.012, -13.602], [7.873, 3.618, -13.247], [4.605, 4.119, -12.659], [4.564, 1.941, -11.813], [2.642, 1.644, -10.97], [1.614, -0.221, -10.477], [5.536, -0.06, -10.917], [5.845, 3.07, -10.19], [1.687, 0.443, -8.616], [8.155, 2.606, -9.084], [6.468, -0.159, -7.55], [4.921, 2.679, -7.516], [6.445, 5.376, -7.52], [3.2, 3.472, -8.021], [4.83, 0.81, -8.29], [6.868, 3.418, -7.557], [0.044, -0.014, -5.578], [1.582, 2.79, -5.492], [3.18, 0.02, -5.548], [4.802, 2.74, -5.504], [4.808, 0.896, -4.903], [6.338, 3.717, -4.82], [1.599, 0.938, -4.884], [3.211, 3.677, -4.871], [4.783, 0.92, -2.917], [6.377, 3.682, -2.917], [1.594, 0.92, -2.917], [3.188, 3.682, -2.917], [0.0, 0.0, -2.277], [1.594, 2.761, -2.277], [3.188, 0.0, -2.277], [4.783, 2.761, -2.277], [0.0, 0.0, -0.32], [1.594, 2.761, -0.32], [3.188, 0.0, -0.32], [4.783, 2.761, -0.32], [4.783, 0.92, 0.32], [6.377, 3.682, 0.32], [1.594, 0.92, 0.32], [3.188, 3.682, 0.32], [4.783, 0.92, 2.277], [6.377, 3.682, 2.277], [1.594, 0.92, 2.277], [3.188, 3.682, 2.277], [0.0, 0.0, 2.917], [1.594, 2.761, 2.917], [3.188, 0.0, 2.917], [4.783, 2.761, 2.917], [0.004, 0.002, 4.865], [1.597, 2.762, 4.865], [3.19, 0.002, 4.865], [4.785, 2.763, 4.872], [4.785, 0.918, 5.508], [6.383, 3.686, 5.507], [1.597, 0.922, 5.512], [3.187, 3.686, 5.508], [4.783, 0.9, 7.456], [6.395, 3.692, 7.456], [3.171, 3.692, 7.456], [1.595, 0.921, 7.466], [4.783, 2.761, 8.032], [3.186, 0.002, 8.118], [1.594, 2.758, 8.118], [0.003, 0.002, 8.118], [4.787, 2.764, 9.921], [3.156, 0.021, 10.088], [1.596, 2.723, 10.088], [0.04, 0.023, 10.088], [4.785, 0.943, 10.774], [6.36, 3.672, 10.769], [3.21, 3.672, 10.773], [1.598, 0.923, 10.801], [7.978, 4.606, 12.334], [4.772, 2.757, 12.518], [1.61, 0.931, 13.183], [4.785, 0.91, 15.391], [3.175, 3.698, 15.382], [6.401, 3.701, 15.386], [1.59, 0.928, 17.229], [4.77, 2.761, 17.895], [7.962, 4.605, 18.52], [3.156, 1.832, 20.396], [4.745, 4.623, 20.441], [6.367, 1.81, 20.462], [8.005, 4.588, 22.303], [4.79, 2.844, 22.983], [1.624, 0.895, 23.808]]}}], "notes_on_the_results": {"notes": ["in its cell the two crystals have mixed, so the interface isn't abrupt: the barrier there is that of the mixed layer found, and not of the contact's own crystal and face, and the interface energy includes the heat of that reaction, as far as this thin cell and short search let it go", "the search could add or remove atoms at the chemical potentials given, as if from a reservoir, and the interface energy includes what that gained; had the two crystals been their only source, with pure elements left over, the same cells would give 0.96 J/m², or less if those elements reacted in turn"]}, "run_times": ["structure search with the learned potential PET-MAD (89 atoms): 599 s on 16 vCPUs (AMD EPYC).", "r²SCAN relaxation in our DFT code (89 atoms): 240 s on 16 vCPUs (Intel Xeon).", "r²SCAN single point in our DFT code (89 atoms): 496 s on 16 vCPUs (Intel Xeon)."]}